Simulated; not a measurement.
{"formula": "HgTe", "space_group": "F-43m", "property": "relaxed structure and ground state", "method": {"name": "r²SCAN+rVV10", "program": "dft", "spin_orbit_shift_from": {"band gap": "r²SCAN+rVV10+SOC", "formation energy": "r²SCAN+rVV10+SOC"}, "in_general": "The crystal is relaxed with density functional theory in a plane-wave PAW code, using r²SCAN+rVV10, with spin. That is r²SCAN, a meta-GGA functional, with the nonlocal rVV10 term for dispersion forces. DFT starts from a learned potential's guess (PET-MAD or PET-OMat) where that lies near the starting structure, and from the starting structure too where the guess goes far. A few collinear magnetic orders are tried wherever a moment survives, and the relaxation keeps the starting symmetry unless such an order lowers it. All this is at 0 K, for perfectly ordered crystals, without zero-point energy, spin–orbit coupling or a Hubbard U."}, "values": {"volume_Å3_per_atom": 34.74, "density_g_per_cm3": 7.84, "formation_energy_eV_per_atom": -0.161, "cohesive_energy_eV_per_atom": 1.78, "band_gap_eV": 0.0, "formation_energy_with_spin_orbit_eV_per_atom": -0.18, "band_gap_with_spin_orbit_eV": 0.0, "magnetic_order": "none"}, "structure": {"cell": {"a": 6.526}, "sites": [["Hg", "4a", 0, 0, 0], ["Te", "4c", 0.25, 0.25, 0.25]], "relaxed_in": "r²SCAN+rVV10", "starting_structure": "a measured one from the Crystallography Open Database", "before_relaxation": {"space_group": "F-43m", "cell": {"a": 6.46}, "sites": [["Hg", "4a", 0, 0, 0], ["Te", "4c", 0.25, 0.25, 0.25]]}}, "measured": ["Measured at an unlisted temperature: a = 6.460 Å (Delves and Lewis, Journal of Physics and Chemistry of Solids 24, 549, 1963; COD 1537778). The relaxed volume is 3.1% larger."], "notes_on_the_results": {"notes": ["Relaxed HgTe: space group F-43m, 2 atoms in the primitive cell, 34.74 Å³ per atom, 7.84 g/cm³", "Neighbours: Hg has 4 Te at 2.83 Å [HgTe₄ tetrahedron]. Te has 4 Hg at 2.83 Å.", "Formation energy: −0.161 eV per atom, from solid Hg (space group R-3m) and trigonal Te (space group P3_121).", "Magnetism: no moments. No lower state came from starting with parallel spins.", "Band gap (r²SCAN+rVV10): none, or under 0.05 eV, as the valence and conduction bands touch or nearly do. The density of states at the Fermi level, averaged over about 0.1 eV, is under 0.02 per eV per atom.", "Band gap in r²SCAN+rVV10, with spin–orbit coupling: none, as the valence and conduction bands touch. Without it there is none, as they touch. The coupling hardly changes the density of states at the Fermi level.", "In r²SCAN+rVV10 the coupling lowers the formation energy by 0.019 eV per atom, to −0.180."]}, "run_times": {"this_calculation": ["r²SCAN+rVV10 single point, 4 runs (2 atoms): from 4 s (9×9×9 k-mesh, light settings) to 38 s (9×9×9 k-mesh, spin-polarised, light settings) on 4 vCPUs (Intel Xeon), summing to 54 s.", "r²SCAN+rVV10 relaxation, 2 runs (2 atoms): 14 s (15×15×15 k-mesh, 2 steps) and 98 s (11×11×11 k-mesh, 7 steps) on 4 vCPUs (Intel Xeon).", "r²SCAN+rVV10 single point with band energies, 3 runs (2 atoms, 9×9×9 k-mesh): from 3 s (bands at 2 k-points) to 19 s (bands at 108 k-points) on 4 vCPUs (Intel Xeon), summing to 33 s.", "r²SCAN+rVV10 single point with density of states (2 atoms, 2,000 k-points): 17 s on 4 vCPUs (Intel Xeon).", "r²SCAN+rVV10+SOC single point with density of states (2 atoms, 2,000 k-points): 9 s on 16 vCPUs (Intel Xeon).", "r²SCAN+rVV10+SOC single point with band energies (2 atoms, 2,000 k-points, bands at 8 k-points): 50 s on 4 vCPUs (Intel Xeon).", "Together these used 20 vCPU-minutes."]}}